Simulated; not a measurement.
{"formula": "Fe2Ni5Pt4", "space_group": "C2/m", "property": "electric field gradients and quadrupole couplings", "method": {"name": "r²SCAN", "program": "our DFT code", "known_error": "These runs use our DFT code's usual PAW data, as the ground state did."}, "notes": ["The gradients are for atoms at rest. Vzz is the tensor's principal value of largest size. A coupling is the size of eQVzz/h, for the isotope's tabulated quadrupole moment Q (Stone, IAEA, INDC(NDS)-0833, 2021). A site's number counts its element's sites in the structure's order.", "Spin–orbit coupling is left out, which can move the gradients at and beside Pt. In our tests it moved some heavy elements' by next to nothing, and Bi's in Bi₂Se₃ by over half.", "The gradients are those of the magnetic state, whose order, uneven filling of the orbitals or slight distortion can give a site a gradient or an asymmetry that the structure's symmetry forbids. Where it makes a site's atoms differ, the largest is given. An NQR line leaves out the hyperfine field of that order, which would split it.", "The remaining notes are on the crystal's structure and ground state.", "r²SCAN puts the magnetic metals Cr, Fe and Co too low in energy beside many of their compounds, so one that has been made can seem unstable, most of all where that element is among its competing phases.", "r²SCAN can give a metal moments that are too large, or that the real one lacks, and can choose the wrong order."], "caution": "Some of these results are doubtful; see the notes after them.", "structure": {"cell": {"a": 13.42, "b": 3.725, "c": 5.767, "beta": 103.47}, "sites": [["Fe", "4i", 0.0984, 0, 0.4491], ["Ni", "2a", 0, 0, 0], ["Ni", "4i", 0.2719, 0, 0.3756], ["Ni", "4i", 0.3631, 0, 0.8102], ["Pt", "4i", 0.183, 0, 0.9036], ["Pt", "4i", 0.4584, 0, 0.2677]], "relaxed_in": "r²SCAN", "starting_structure": "a calculated one from the Alexandria database"}, "values": {"sites": {"Fe": {"Vzz_1e21_V_per_m2": 0.6, "asymmetry": 0.65}, "Ni1": {"Vzz_1e21_V_per_m2": -3.49, "asymmetry": 0.32, "isotope": "61Ni", "quadrupole_coupling_size_MHz": 13.7, "highest_NQR_line_MHz": 6.95}, "Ni2": {"Vzz_1e21_V_per_m2": -1.9, "asymmetry": 0.32, "isotope": "61Ni", "quadrupole_coupling_size_MHz": 7.46, "highest_NQR_line_MHz": 3.79}, "Ni3": {"Vzz_1e21_V_per_m2": -1.99, "asymmetry": 0.9, "isotope": "61Ni", "quadrupole_coupling_size_MHz": 7.78, "highest_NQR_line_MHz": 4.38}, "Pt1": {"Vzz_1e21_V_per_m2": 7.74, "asymmetry": 0.66, "Vzz_axis": "at 51° to its shortest bond (to Ni)"}, "Pt2": {"Vzz_1e21_V_per_m2": 5.51, "asymmetry": 0.36, "Vzz_axis": "at 26° to its shortest bond (to Ni)"}}}, "ground_state": {"method": "r²SCAN", "program": "our DFT code", "energy_above_hull_meV_per_atom": 63, "magnetic_order": "ferromagnetic"}, "notes_on_the_results": {"notes": ["By Löwdin's projections in our DFT code, Pt1's d orbitals hold 9.04 electrons, and dxy + dx²−y² − (dxz + dyz)/2 − dz² is −0.06, with z along the axis of Vzz; Pt2's d orbitals hold 9.06 electrons, and dxy + dx²−y² − (dxz + dyz)/2 − dz² is −0.01, with z along the axis of Vzz. These counts move charge from anions to cations, so they compare only between sites with like neighbours, and to about 0.03 electron. A positive imbalance makes Vzz more positive, but uneven p orbitals, which aren't counted, often outweigh it.", "The gradient at Pt1 and Pt2 is what is left of large parts that cancel.", "The gradient at Ni1, Ni2 and Ni3 is less sure than the known error says. In our repeats of gradients over 0.3 × 10²¹ V/m² that passed our other checks, our DFT code's and VASP's sizes differed by over a quarter at 17 of 48 sites of Ni, against 4% of the sites of most other elements.", "At Fe, Ni1, Ni2 and Ni3, a coarser mesh of k-points may change the gradient by up to a quarter, or by 0.04 × 10²¹ V/m² where it is small.", "We haven't compared a gradient at Pt1 and Pt2 with measurement, so the known error doesn't cover it.", "Where the asymmetry is near 1, Vzz's sign and axis say little."]}, "run_times": {"this_property": ["Our DFT code, r²SCAN single point with electric field gradients (11 atoms, 1,440 k-points, spin-polarised): 1.8 min on 16 vCPUs (Intel Xeon).", "Our DFT code, r²SCAN single point with electric field gradients on a coarser k-mesh as a check (11 atoms, 720 k-points, spin-polarised): 2.1 min on 16 vCPUs (Intel Xeon).", "Our DFT code, r²SCAN single point (11 atoms, 720 k-points, spin-polarised): 1.7 min on 16 vCPUs (Intel Xeon).", "Together these used 90 vCPU-minutes."]}}